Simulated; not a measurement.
{"formula": "VZn2Ga", "space_group": "P4/mmm", "property": "magnetic ground state among collinear orders", "method": {"name": "r²SCAN", "program": "dft", "known_error": "On metals of V to Ni other than oxides and halides in our tests, it told rightly whether a magnet has a net moment or is an antiferromagnet in 82 of 96, made strong magnets' net moments 14% too large on average, and gave moments to 13 of 22 that have no magnetic order. Its competing phases and elements may have used any of our builds. Put on one zero, their energies agreed within 0.13 meV per atom in nine of ten, but about one magnetic run in fifty ended in another state."}, "notes": ["The moments are spins alone, and a site's is that within a sphere whose radius is about 0.4 of its atom's shortest bond.", "Plain r²SCAN's moments in the antiferromagnetic metals that we tested were about right where the measured ones are large, but 1 to 2 μB too high where those are about 2 μB or less. Plain r²SCAN also gives moments, small or large, to many metals that have no magnetic order."], "caution": "Some of these results are doubtful; see the notes after them.", "structure": {"cell": {"a": 3.766, "c": 3.915}, "sites": [["V", "1a", 0, 0, 0], ["Zn", "2e", 0, 0.5, 0.5], ["Ga", "1c", 0.5, 0.5, 0]], "relaxed_in": "r²SCAN", "starting_structure": "a calculated one from the Alexandria database"}, "values": {"magnetic_order": "antiferromagnetic", "kind_of_order_is_decided_in_this_method": true, "net_moment_μB_per_formula_unit": 0.0, "site_moments_μB": {"V": [1.23, -1.23]}, "list_of_orders": [{"order": "the ground state's order (spins opposed in half of the V–V pairs at 3.75 Å)", "energy_meV_per_magnetic_atom": -21}, {"order": "spins opposed in all of the V–V pairs at 3.75 Å (0.9 μB on V)", "energy_meV_per_magnetic_atom": -9.2}, {"order": "no moments", "energy_meV_per_magnetic_atom": 0}]}, "ground_state": {"method": "r²SCAN", "program": "dft", "energy_above_hull_meV_per_atom": 0}, "notes_on_the_results": {"notes": ["By their coarse meshes of k-points, the list's energies can be several meV off.", "Spins are opposed in half of the V–V pairs at 3.77 Å and in all at 3.91 Å. The spins form alternating (101) layers, 2.7 Å apart. Only some starts reach its moments, and DFT often gives such a metal moments that the real one lacks, so this one's may not be real.", "This is the lowest state found from nine collinear starts. The list's distances and energies, per V, are from rougher runs with fewer k-points, on the structure relaxed from parallel spins. With the two compared states relaxed and with the full k-points, this state lies 21 meV per V below the state without moments.", "In its magnetic order, a distortion strains the crystal by up to 0.7%, which is averaged out in the structure that is given."]}}